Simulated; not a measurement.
{"material": "amorphous Hf₀.₆Y₀.₄O₁.₈ on 4H-SiC", "family": "amorphous insulators on GaN and silicon carbide", "design": {"channel": "4H-SiC", "host": "Hf", "guest": "Y", "share": 0.4, "nitrogen": 0}, "what": "one cell of amorphous Hf₀.₆Y₀.₄O₁.₈", "formula": "Hf21Y14O63", "method": "Quenched from the melt with the learned potential PET-MAD, which also gave the vibrations, and relaxed with its cell in r²SCAN (our DFT code). The gap with vibrations is from one snapshot, so its difference from the gap at rest is noisy. A gap is at Γ. It passes over one filled level for every 20 anions, and up to as many empty ones that are spread over fewer than ten atoms. The optical permittivity is from r²SCAN in VASP.", "check_against_measurements": {"summary": "Barriers for holes were compared with 18 photoemission values from three groups, mostly of simple oxides on GaN. A change of insulator within one group's values was 0.63 eV off, against 1.03 eV for predicting no change, but among the metal oxides alone it was hardly better than predicting no change. Barriers for electrons failed the same check (1.6 eV off, no better than no change), and oxynitrides, the interface's own dipole and the other properties are unchecked.", "properties": {"barrier for holes": {"bar": "missed, with an error in a change of 0.63 eV, where 0.5 was allowed and predicting no change gives 1.03", "least_change_taken_as_resolved": "0.65 eV"}}, "failed": {"barrier for electrons": "an error in a change of 1.63 eV, against a bar of 0.50 and 1.60 for predicting no change"}}, "known_limit": "Against 12 measured cases on GaN and SiC, ten of this method's conduction edges were within about 0.8 eV, as often high as low. MgO's was about 3 eV too low, and that of an oxide of Al and Ti 1.5 eV too high. So a change in the barrier for electrons between insulators was no better than predicting none.", "caveats": ["By our own rule, a cell is partly crystallised if its cations' strongest Bragg peak is over half a perfect crystal's. Glassy ones have 0.15 to 0.4 of it, and some lie between.", "The hybrid's gaps of these glasses can miss those of real films by about 2 eV either way. Silica's is 9.9 eV against a measured 8.9 (Afanas'ev and Stesmans, 2000), and MgO's barriers on GaN are 2.3 eV for holes and 0.1 for electrons, against a measured 1.2 and 2.8 (Supardan and colleagues, 2019)."], "quench_ps": 13.8, "partly_crystallised": false, "density_g_cm3": 7.537, "optical_permittivity_zz": 3.978, "gap_ev": {"r2scan": 4.661, "hse06": 5.675, "dielectric_dependent_pbe0": 6.43, "dielectric_dependent_pbe0_with_vibrations": 6.273}, "cations": {"Hf": {"anions_around": 6.333, "median_bond_angstrom": 2.103}, "Y": {"anions_around": 7.071, "median_bond_angstrom": 2.303}}, "largest_force_left_ev_angstrom": 0.025, "structure_from_learned_potential": {"lattice_angstrom": [[11.003, 0.0, 0.0], [0.0, 11.003, 0.0], [0.0, 0.0, 11.003]], "sites_fractional": [["O", 0.5706, 0.1778, 0.6187], ["Y", 0.1325, 0.219, 0.4457], ["O", 0.1798, 0.8427, 0.9341], ["O", 0.5582, 0.4043, 0.522], ["Hf", 0.3294, 0.7415, 0.8586], ["Y", 0.0699, 0.745, 0.6004], ["O", 0.2017, 0.4337, 0.3933], ["Y", 0.4268, 0.241, 0.8392], ["O", 0.5966, 0.1413, 0.8787], ["O", 0.2563, 0.8071, 0.6956], ["Hf", 0.6647, 0.0347, 0.2685], ["O", 0.7654, 0.5625, 0.9134], ["O", 0.8136, 0.0508, 0.8546], ["O", 0.3316, 0.5053, 0.6284], ["O", 0.48, 0.6274, 0.4655], ["Hf", 0.8938, 0.733, 0.3179], ["Hf", 0.9493, 0.0064, 0.1709], ["Hf", 0.6736, 0.0659, 0.7271], ["O", 0.442, 0.3682, 0.0385], ["Hf", 0.3629, 0.4199, 0.4601], ["O", 0.769, 0.0188, 0.1063], ["O", 0.8102, 0.6755, 0.1747], ["Y", 0.1814, 0.0297, 0.6823], ["Hf", 0.8885, 0.4396, 0.9608], ["O", 0.2177, 0.5943, 0.8697], ["O", 0.122, 0.3234, 0.6283], ["O", 0.9861, 0.6273, 0.9926], ["O", 0.0449, 0.0452, 0.3296], ["O", 0.7986, 0.1664, 0.3433], ["Y", 0.943, 0.2445, 0.7109], ["O", 0.2501, 0.0339, 0.4871], ["O", 0.6375, 0.9004, 0.6757], ["Hf", 0.2919, 0.4757, 0.0122], ["O", 0.4645, 0.6912, 0.7264], ["O", 0.9215, 0.1854, 0.1035], ["O", 0.5346, 0.4234, 0.8113], ["O", 0.3318, 0.0517, 0.2119], ["O", 0.2061, 0.3499, 0.1307], ["O", 0.7986, 0.1314, 0.6139], ["Y", 0.2103, 0.9188, 0.3233], ["Hf", 0.6915, 0.2467, 0.4895], ["Hf", 0.3636, 0.7452, 0.5574], ["Hf", 0.599, 0.5264, 0.3448], ["O", 0.7391, 0.3581, 0.0761], ["O", 0.1125, 0.0342, 0.0794], ["O", 0.4162, 0.6188, 0.9873], ["Y", 0.4961, 0.7687, 0.1197], ["O", 0.6897, 0.6041, 0.6499], ["Hf", 0.8272, 0.722, 0.0057], ["Y", 0.1225, 0.2221, 0.9925], ["O", 0.9067, 0.7965, 0.4994], ["O", 0.6884, 0.0004, 0.4576], ["O", 0.7271, 0.3939, 0.3485], ["O", 0.0239, 0.565, 0.6567], ["O", 0.4521, 0.4141, 0.3032], ["O", 0.8212, 0.2887, 0.874], ["O", 0.0274, 0.9018, 0.7032], ["Y", 0.5917, 0.4973, 0.0059], ["Hf", 0.85, 0.3115, 0.2316], ["O", 0.8453, 0.8024, 0.8328], ["O", 0.0318, 0.1143, 0.5749], ["O", 0.2609, 0.3602, 0.868], ["Hf", 0.4278, 0.09, 0.5198], ["O", 0.3647, 0.1065, 0.6958], ["O", 0.1882, 0.5834, 0.1364], ["O", 0.9831, 0.5776, 0.3653], ["O", 0.9572, 0.4301, 0.1304], ["Hf", 0.2878, 0.9785, 0.0466], ["Y", 0.427, 0.2348, 0.1987], ["O", 0.9517, 0.8661, 0.0354], ["O", 0.5756, 0.8756, 0.2722], ["O", 0.7321, 0.6492, 0.4047], ["O", 0.0317, 0.3865, 0.858], ["O", 0.8356, 0.9149, 0.2957], ["Y", 0.854, 0.5368, 0.5377], ["O", 0.0616, 0.108, 0.8319], ["Hf", 0.5293, 0.5178, 0.6646], ["O", 0.0493, 0.8066, 0.2367], ["Y", 0.6346, 0.8201, 0.4675], ["O", 0.4167, 0.874, 0.9544], ["O", 0.2153, 0.7572, 0.4587], ["O", 0.5407, 0.1573, 0.3733], ["O", 0.0032, 0.3192, 0.3284], ["O", 0.4461, 0.8929, 0.5066], ["Hf", 0.0936, 0.4686, 0.2537], ["Hf", 0.7346, 0.171, 0.0002], ["Y", 0.663, 0.7465, 0.7872], ["Hf", 0.1589, 0.4592, 0.7375], ["O", 0.5698, 0.5929, 0.1852], ["Hf", 0.9601, 0.9443, 0.8631], ["O", 0.5999, 0.1628, 0.1388], ["O", 0.8178, 0.3542, 0.5777], ["O", 0.2816, 0.8181, 0.1562], ["O", 0.642, 0.7472, 0.9849], ["Hf", 0.1121, 0.7398, 0.0744], ["O", 0.3376, 0.2462, 0.4696], ["Y", 0.8942, 0.0067, 0.4756], ["O", 0.3125, 0.1411, 0.971]]}, "structure_after_r2scan": {"lattice_angstrom": [[11.135, 0.114, 0.075], [0.114, 10.898, -0.23], [0.075, -0.23, 10.901]], "sites_fractional": [["O", 0.5672, 0.1736, 0.6217], ["Y", 0.1325, 0.2166, 0.4469], ["O", 0.1766, 0.8498, 0.925], ["O", 0.5564, 0.3959, 0.523], ["Hf", 0.3277, 0.7381, 0.8555], ["Y", 0.0727, 0.7349, 0.5787], ["O", 0.2044, 0.448, 0.4008], ["Y", 0.4249, 0.2419, 0.8412], ["O", 0.5975, 0.1451, 0.8807], ["O", 0.2525, 0.7975, 0.6918], ["Hf", 0.6668, 0.0354, 0.2665], ["O", 0.7574, 0.5673, 0.9203], ["O", 0.8131, 0.0482, 0.8528], ["O", 0.3321, 0.498, 0.6382], ["O", 0.4782, 0.6196, 0.4684], ["Hf", 0.8937, 0.7314, 0.3134], ["Hf", 0.9496, 0.0051, 0.1713], ["Hf", 0.6748, 0.0662, 0.7266], ["O", 0.4424, 0.3617, 0.038], ["Hf", 0.3641, 0.422, 0.4597], ["O", 0.7714, 0.0135, 0.103], ["O", 0.8135, 0.6616, 0.1713], ["Y", 0.1788, 0.0299, 0.6818], ["Hf", 0.8862, 0.4465, 0.9681], ["O", 0.2091, 0.603, 0.8914], ["O", 0.1258, 0.3204, 0.6324], ["O", 0.9786, 0.6241, 0.9883], ["O", 0.0429, 0.0425, 0.3325], ["O", 0.8003, 0.1679, 0.3403], ["Y", 0.9414, 0.2477, 0.7153], ["O", 0.2501, 0.0327, 0.4829], ["O", 0.6446, 0.8964, 0.6744], ["Hf", 0.2949, 0.4764, 0.0198], ["O", 0.4647, 0.6939, 0.7238], ["O", 0.919, 0.1809, 0.1043], ["O", 0.5346, 0.4201, 0.8123], ["O", 0.3374, 0.0449, 0.2074], ["O", 0.2163, 0.3464, 0.141], ["O", 0.7989, 0.1335, 0.619], ["Y", 0.2079, 0.9152, 0.314], ["Hf", 0.6907, 0.2432, 0.4942], ["Hf", 0.3676, 0.7514, 0.5536], ["Hf", 0.6001, 0.5286, 0.3429], ["O", 0.7424, 0.3634, 0.0881], ["O", 0.1142, 0.039, 0.0895], ["O", 0.4202, 0.6148, 0.9834], ["Y", 0.4925, 0.7731, 0.1192], ["O", 0.6871, 0.5971, 0.6522], ["Hf", 0.8216, 0.7313, 0.0094], ["Y", 0.1157, 0.2253, 0.9995], ["O", 0.9056, 0.8004, 0.4959], ["O", 0.6926, 0.01, 0.4586], ["O", 0.7357, 0.4026, 0.3589], ["O", 0.0269, 0.5649, 0.6545], ["O", 0.457, 0.415, 0.302], ["O", 0.8202, 0.2911, 0.8806], ["O", 0.028, 0.8969, 0.6915], ["Y", 0.5913, 0.4874, 0.0074], ["Hf", 0.8552, 0.3138, 0.2371], ["O", 0.8437, 0.797, 0.8307], ["O", 0.0323, 0.1147, 0.5774], ["O", 0.2574, 0.3653, 0.8737], ["Hf", 0.4239, 0.0951, 0.5157], ["O", 0.355, 0.1184, 0.6893], ["O", 0.1828, 0.5825, 0.1405], ["O", 0.9875, 0.5836, 0.3723], ["O", 0.97, 0.4194, 0.1287], ["Hf", 0.2835, 0.9797, 0.0402], ["Y", 0.4251, 0.2327, 0.2014], ["O", 0.9567, 0.8662, 0.0291], ["O", 0.5768, 0.8785, 0.2735], ["O", 0.7311, 0.6535, 0.4042], ["O", 0.0273, 0.3896, 0.8581], ["O", 0.8352, 0.9128, 0.2927], ["Y", 0.849, 0.5331, 0.5351], ["O", 0.0568, 0.1058, 0.8364], ["Hf", 0.5285, 0.5136, 0.6677], ["O", 0.0468, 0.8014, 0.2285], ["Y", 0.6394, 0.8291, 0.4695], ["O", 0.4148, 0.872, 0.946], ["O", 0.2267, 0.759, 0.4469], ["O", 0.5434, 0.1582, 0.3731], ["O", 0.0063, 0.3232, 0.335], ["O", 0.4508, 0.8989, 0.5115], ["Hf", 0.0995, 0.4681, 0.2586], ["Hf", 0.736, 0.1687, 0.0027], ["Y", 0.6596, 0.7465, 0.7918], ["Hf", 0.1552, 0.4608, 0.7416], ["O", 0.5678, 0.5972, 0.1855], ["Hf", 0.9592, 0.9382, 0.8543], ["O", 0.602, 0.1631, 0.1392], ["O", 0.8174, 0.3527, 0.5822], ["O", 0.278, 0.8127, 0.1419], ["O", 0.6437, 0.7699, 0.9919], ["Hf", 0.1113, 0.7328, 0.0577], ["O", 0.3347, 0.2457, 0.449], ["Y", 0.8972, 0.0062, 0.4777], ["O", 0.3041, 0.1395, 0.964]]}, "run_times": ["r²SCAN and HSE06 on the channel's crystal in our DFT code (8 atoms): 8 s on 16 vCPUs (Intel Xeon).", "melt, quench and vibrations of the glass with PET-MAD, 6 runs (98 atoms): 840 to 2,574 s each on 4 vCPUs (AMD EPYC, Intel Xeon).", "r²SCAN relaxation of the glass in our DFT code, 6 runs (98 atoms): 110 to 1,325 s each on 16 vCPUs (AMD EPYC, Intel Xeon).", "levels of the glass in our DFT code, once with HSE06 and twice with dielectric-dependent PBE0, 6 runs (98 atoms): 412 to 1,794 s each on 16 vCPUs (AMD EPYC, Intel Xeon).", "melt and quench of the insulator on the channel with PET-MAD, 10 runs (278 atoms): 1,078 to 1,983 s each on 16 vCPUs (AMD EPYC).", "r²SCAN relaxation of the stack in our DFT code, 10 runs (374 atoms): 321 to 508 s each on 16 vCPUs (Intel Xeon)."]}